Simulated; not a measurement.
{"material": "amorphous Si₀.₆Zr₀.₄O₂ on 4H-SiC", "family": "amorphous insulators on GaN and silicon carbide", "design": {"channel": "4H-SiC", "host": "Si", "guest": "Zr", "share": 0.4, "nitrogen": 0}, "what": "one cell of amorphous Si₀.₆Zr₀.₄O₂", "formula": "Zr14O70Si21", "method": "Quenched from the melt with the learned potential PET-MAD, which also gave the vibrations, and relaxed with its cell in r²SCAN (our DFT code). The gap with vibrations is from one snapshot, so its difference from the gap at rest is noisy. A gap is at Γ. It passes over one filled level for every 20 anions, and up to as many empty ones that are spread over fewer than ten atoms. The optical permittivity is from r²SCAN in VASP.", "check_against_measurements": {"summary": "Barriers for holes were compared with 18 photoemission values from three groups, mostly of simple oxides on GaN. A change of insulator within one group's values was 0.63 eV off, against 1.03 eV for predicting no change, but among the metal oxides alone it was hardly better than predicting no change. Barriers for electrons failed the same check (1.6 eV off, no better than no change), and oxynitrides, the interface's own dipole and the other properties are unchecked.", "properties": {"barrier for holes": {"bar": "missed, with an error in a change of 0.63 eV, where 0.5 was allowed and predicting no change gives 1.03", "least_change_taken_as_resolved": "0.65 eV"}}, "failed": {"barrier for electrons": "an error in a change of 1.63 eV, against a bar of 0.50 and 1.60 for predicting no change"}}, "known_limit": "Against 12 measured cases on GaN and SiC, ten of this method's conduction edges were within about 0.8 eV, as often high as low. MgO's was about 3 eV too low, and that of an oxide of Al and Ti 1.5 eV too high. So a change in the barrier for electrons between insulators was no better than predicting none.", "caveats": ["By our own rule, a cell is partly crystallised if its cations' strongest Bragg peak is over half a perfect crystal's. Glassy ones have 0.15 to 0.4 of it, and some lie between.", "The hybrid's gaps of these glasses can miss those of real films by about 2 eV either way. Silica's is 9.9 eV against a measured 8.9 (Afanas'ev and Stesmans, 2000), and MgO's barriers on GaN are 2.3 eV for holes and 0.1 for electrons, against a measured 1.2 and 2.8 (Supardan and colleagues, 2019)."], "quench_ps": 13.8, "partly_crystallised": false, "density_g_cm3": 3.339, "optical_permittivity_zz": 2.945, "gap_ev": {"r2scan": 5.011, "hse06": 6.027, "dielectric_dependent_pbe0": 7.702, "dielectric_dependent_pbe0_with_vibrations": 7.296}, "cations": {"Si": {"anions_around": 4.0, "median_bond_angstrom": 1.622}, "Zr": {"anions_around": 6.286, "median_bond_angstrom": 2.127}}, "largest_force_left_ev_angstrom": 0.032, "structure_from_learned_potential": {"lattice_angstrom": [[11.36, 0.0, 0.0], [0.0, 11.36, 0.0], [0.0, 0.0, 11.36]], "sites_fractional": [["O", 0.4514, 0.8418, 0.1757], ["Si", 0.3786, 0.9526, 0.1272], ["Si", 0.4303, 0.7027, 0.1508], ["O", 0.8707, 0.2731, 0.4026], ["Si", 0.0896, 0.2311, 0.7473], ["O", 0.234, 0.0636, 0.5593], ["O", 0.6362, 0.6209, 0.8629], ["Si", 0.5756, 0.3003, 0.6184], ["O", 0.9707, 0.738, 0.5867], ["O", 0.7788, 0.4104, 0.9051], ["Si", 0.9972, 0.7195, 0.8819], ["O", 0.0504, 0.1372, 0.8466], ["O", 0.4043, 0.6245, 0.5087], ["Si", 0.5955, 0.6994, 0.3662], ["O", 0.2342, 0.2564, 0.7522], ["O", 0.2567, 0.7983, 0.4497], ["O", 0.7901, 0.5261, 0.7107], ["O", 0.9058, 0.7317, 0.3678], ["O", 0.6022, 0.1592, 0.6504], ["Si", 0.803, 0.8253, 0.3449], ["O", 0.4509, 0.4199, 0.1197], ["O", 0.393, 0.0571, 0.2234], ["Si", 0.2162, 0.3545, 0.3508], ["O", 0.8333, 0.9469, 0.2784], ["O", 0.8373, 0.1733, 0.9339], ["O", 0.4337, 0.9775, 0.9993], ["O", 0.9809, 0.9515, 0.5208], ["Zr", 0.0807, 0.8835, 0.1125], ["O", 0.7629, 0.8382, 0.4857], ["O", 0.7247, 0.9749, 0.0806], ["O", 0.6879, 0.7702, 0.2798], ["Zr", 0.8838, 0.8903, 0.68], ["Zr", 0.9006, 0.1178, 0.5062], ["Zr", 0.8218, 0.6629, 0.5395], ["O", 0.7972, 0.9598, 0.8612], ["O", 0.8356, 0.1563, 0.1927], ["O", 0.5414, 0.796, 0.4586], ["O", 0.8746, 0.3921, 0.2061], ["Zr", 0.3221, 0.3115, 0.0891], ["O", 0.3023, 0.4612, 0.3452], ["Si", 0.4983, 0.1154, 0.3018], ["O", 0.6443, 0.2863, 0.0907], ["O", 0.225, 0.7142, 0.6647], ["O", 0.0627, 0.3631, 0.8001], ["O", 0.6073, 0.0724, 0.9028], ["O", 0.745, 0.0731, 0.4675], ["Zr", 0.9796, 0.2603, 0.2542], ["Si", 0.207, 0.3842, 0.8213], ["O", 0.4025, 0.0905, 0.7925], ["O", 0.9927, 0.8388, 0.8044], ["Zr", 0.6144, 0.9605, 0.5227], ["Si", 0.7623, 0.6387, 0.8029], ["O", 0.625, 0.0643, 0.2601], ["O", 0.9964, 0.2504, 0.0614], ["Zr", 0.8089, 0.3159, 0.0479], ["Zr", 0.7587, 0.4142, 0.3883], ["O", 0.9045, 0.5127, 0.4685], ["Si", 0.4604, 0.0899, 0.9187], ["O", 0.0581, 0.1404, 0.3923], ["O", 0.8146, 0.2807, 0.7103], ["Zr", 0.7415, 0.1156, 0.7637], ["Zr", 0.0756, 0.8111, 0.4446], ["O", 0.4565, 0.7384, 0.7759], ["O", 0.1892, 0.2927, 0.2227], ["O", 0.4372, 0.289, 0.5979], ["Zr", 0.3022, 0.6394, 0.3679], ["Si", 0.1541, 0.1608, 0.4982], ["O", 0.7663, 0.7386, 0.6993], ["O", 0.6122, 0.3755, 0.7367], ["Si", 0.7522, 0.3948, 0.7657], ["O", 0.6808, 0.6002, 0.4325], ["O", 0.4698, 0.6742, 0.0162], ["Si", 0.9741, 0.1387, 0.9694], ["Si", 0.7532, 0.0402, 0.2029], ["O", 0.0726, 0.8692, 0.2818], ["Si", 0.1618, 0.5957, 0.7048], ["Si", 0.6861, 0.9512, 0.9474], ["Si", 0.049, 0.5157, 0.4658], ["O", 0.6393, 0.4307, 0.2656], ["O", 0.2984, 0.6693, 0.1878], ["O", 0.8638, 0.6646, 0.8973], ["O", 0.2423, 0.9324, 0.1018], ["Si", 0.5584, 0.351, 0.1839], ["O", 0.9989, 0.0206, 0.0418], ["O", 0.2402, 0.3818, 0.9586], ["Zr", 0.3867, 0.7666, 0.6069], ["O", 0.6108, 0.8345, 0.9308], ["O", 0.0622, 0.2086, 0.6059], ["O", 0.8912, 0.0724, 0.6804], ["O", 0.0699, 0.6197, 0.8108], ["Si", 0.534, 0.7191, 0.8927], ["O", 0.2472, 0.2574, 0.4498], ["O", 0.4961, 0.6465, 0.274], ["O", 0.4518, 0.9415, 0.6097], ["O", 0.1142, 0.6238, 0.3995], ["O", 0.655, 0.3504, 0.5098], ["O", 0.0462, 0.7458, 0.0119], ["O", 0.2559, 0.5004, 0.7591], ["Zr", 0.3946, 0.1162, 0.6205], ["O", 0.4137, 0.1998, 0.9973], ["O", 0.4836, 0.2533, 0.2616], ["O", 0.4882, 0.0891, 0.4403], ["O", 0.0799, 0.3973, 0.3857], ["O", 0.0994, 0.5172, 0.5982], ["O", 0.6993, 0.9581, 0.6727]]}, "structure_after_r2scan": {"lattice_angstrom": [[11.482, 0.042, -0.035], [0.042, 11.73, -0.162], [-0.035, -0.162, 11.033]], "sites_fractional": [["O", 0.4457, 0.8451, 0.181], ["Si", 0.3783, 0.9538, 0.1286], ["Si", 0.4308, 0.7101, 0.148], ["O", 0.8734, 0.268, 0.4126], ["Si", 0.0897, 0.2339, 0.7495], ["O", 0.2376, 0.0713, 0.5508], ["O", 0.6396, 0.6269, 0.8629], ["Si", 0.575, 0.3001, 0.6225], ["O", 0.9705, 0.7372, 0.5823], ["O", 0.7748, 0.4116, 0.9165], ["Si", 0.9967, 0.72, 0.8795], ["O", 0.0506, 0.1433, 0.848], ["O", 0.4045, 0.6286, 0.4991], ["Si", 0.5974, 0.701, 0.3624], ["O", 0.2327, 0.2581, 0.7521], ["O", 0.2516, 0.7915, 0.4471], ["O", 0.7897, 0.5208, 0.7154], ["O", 0.9022, 0.7339, 0.3597], ["O", 0.6012, 0.1654, 0.6601], ["Si", 0.8017, 0.8277, 0.343], ["O", 0.4532, 0.4132, 0.1231], ["O", 0.396, 0.0585, 0.2256], ["Si", 0.2125, 0.3555, 0.3509], ["O", 0.8311, 0.9485, 0.2844], ["O", 0.8362, 0.172, 0.9362], ["O", 0.4349, 0.9763, 0.9985], ["O", 0.9802, 0.9458, 0.5188], ["Zr", 0.0818, 0.8899, 0.1073], ["O", 0.7646, 0.8393, 0.4892], ["O", 0.7301, 0.9712, 0.0812], ["O", 0.6855, 0.7763, 0.2781], ["Zr", 0.8762, 0.8909, 0.6796], ["Zr", 0.8998, 0.1072, 0.5009], ["Zr", 0.8235, 0.665, 0.5321], ["O", 0.801, 0.9622, 0.8594], ["O", 0.8387, 0.1516, 0.1983], ["O", 0.542, 0.7938, 0.4605], ["O", 0.8686, 0.3832, 0.2172], ["Zr", 0.3253, 0.3085, 0.0924], ["O", 0.2957, 0.4595, 0.338], ["Si", 0.502, 0.1178, 0.3019], ["O", 0.6427, 0.2788, 0.0935], ["O", 0.2344, 0.7056, 0.6679], ["O", 0.063, 0.3638, 0.8015], ["O", 0.6088, 0.0684, 0.9051], ["O", 0.7427, 0.0683, 0.4724], ["Zr", 0.9812, 0.257, 0.2587], ["Si", 0.206, 0.3847, 0.8224], ["O", 0.4029, 0.0913, 0.7932], ["O", 0.9863, 0.8352, 0.8029], ["Zr", 0.6103, 0.9563, 0.5224], ["Si", 0.7651, 0.6371, 0.8024], ["O", 0.6271, 0.07, 0.2566], ["O", 0.9935, 0.2498, 0.0662], ["Zr", 0.8042, 0.3125, 0.0541], ["Zr", 0.7638, 0.4059, 0.3936], ["O", 0.9052, 0.5157, 0.4645], ["Si", 0.4635, 0.0867, 0.9217], ["O", 0.0599, 0.1391, 0.3865], ["O", 0.8082, 0.2804, 0.7189], ["Zr", 0.7419, 0.1186, 0.7649], ["Zr", 0.072, 0.8075, 0.4412], ["O", 0.4642, 0.7423, 0.7665], ["O", 0.1902, 0.285, 0.2227], ["O", 0.4383, 0.2861, 0.5973], ["Zr", 0.2967, 0.6346, 0.3608], ["Si", 0.1534, 0.1649, 0.4965], ["O", 0.7683, 0.7339, 0.6981], ["O", 0.6096, 0.3811, 0.7414], ["Si", 0.7487, 0.3959, 0.7719], ["O", 0.6818, 0.6056, 0.4274], ["O", 0.4709, 0.6858, 0.0096], ["Si", 0.9725, 0.14, 0.9712], ["Si", 0.7561, 0.0409, 0.2053], ["O", 0.0676, 0.8703, 0.2786], ["Si", 0.167, 0.5941, 0.7049], ["Si", 0.689, 0.951, 0.9439], ["Si", 0.048, 0.5185, 0.4592], ["O", 0.6392, 0.4235, 0.2735], ["O", 0.301, 0.6724, 0.1814], ["O", 0.867, 0.6649, 0.8984], ["O", 0.243, 0.9356, 0.1024], ["Si", 0.5583, 0.3455, 0.1891], ["O", 0.0002, 0.0253, 0.0409], ["O", 0.2414, 0.3801, 0.9631], ["Zr", 0.3866, 0.7692, 0.6002], ["O", 0.6156, 0.8376, 0.9254], ["O", 0.0585, 0.2034, 0.6066], ["O", 0.887, 0.0695, 0.6787], ["O", 0.0712, 0.6225, 0.8079], ["Si", 0.5397, 0.7251, 0.8874], ["O", 0.2377, 0.2679, 0.4578], ["O", 0.5008, 0.6505, 0.2647], ["O", 0.449, 0.944, 0.6046], ["O", 0.1093, 0.6222, 0.3903], ["O", 0.6564, 0.3453, 0.5131], ["O", 0.0494, 0.7497, 0.0121], ["O", 0.2536, 0.4971, 0.7622], ["Zr", 0.3969, 0.1185, 0.6176], ["O", 0.4184, 0.1951, 0.0038], ["O", 0.4844, 0.2517, 0.2671], ["O", 0.4937, 0.0901, 0.4431], ["O", 0.0762, 0.3994, 0.379], ["O", 0.1045, 0.5192, 0.5926], ["O", 0.6929, 0.9592, 0.6756]]}, "run_times": ["r²SCAN and HSE06 on the channel's crystal in our DFT code (8 atoms): 8 s on 16 vCPUs (Intel Xeon).", "melt, quench and vibrations of the glass with PET-MAD, 6 runs (105 atoms): 914 to 1,838 s each on 4 vCPUs (AMD EPYC, Intel Xeon).", "r²SCAN relaxation of the glass in our DFT code, 6 runs (105 atoms): 167 to 313 s each on 16 vCPUs (AMD EPYC).", "levels of the glass in our DFT code, once with HSE06 and twice with dielectric-dependent PBE0, 6 runs (105 atoms): 193 to 270 s each on 16 vCPUs (AMD EPYC).", "melt and quench of the insulator on the channel with PET-MAD, 10 runs (285 atoms): 733 to 1,445 s each on 16 vCPUs (AMD EPYC, Intel Xeon).", "r²SCAN relaxation of the stack in our DFT code, 10 runs (381 atoms): 179 to 457 s each on 16 vCPUs (AMD EPYC, Intel Xeon)."]}